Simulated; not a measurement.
{"series": "Ions by the loss of O from C(O)Hₙ, in the gas", "what_changes": "the number of H ligands, n", "about": "These values are gathered from the members' own records, and the series may have further members that aren't given here. A pair of members is compared in the methods that have both. The methods disagree on it if two put it in opposite orders, each by more than any stated margin, and it's otherwise too close to tell if one is within that margin. Signs are counted likewise. A percentage is null where the mean size is within the margin. Agreement between methods doesn't show that they're right.", "quantities": [{"quantity": "the threshold at 0 K of dissociative attachment, with the electron on what is lost, in eV", "methods_and_checks": ["A threshold is the least energy that an electron has to bring for the parts at rest, with no barrier or resonance calculated, and a negative one means that the step gives out energy. Single points in PySCF, in a triple-zeta basis with diffuse functions (quadruple zeta for CCSD(T)), on ωB97X-D3(BJ) structures, with a shared spin–orbit shift and, unless the value is vertical, zero-point energy. A member may never have been made. Each ion has the lowest form that any start reached. Other isomers weren't searched for, and may lie lower. Thresholds of attachment aren't checked against measurements."], "members": [{"member": "e⁻ + CO → C + O⁻", "ωB97M-V": 9.66, "PBE0-D3(BJ)": 9.56, "r²SCAN-D4": 9.43, "B2GP-PLYP-D3(BJ)": 9.56, "CCSD(T)": 9.61}, {"member": "e⁻ + HCO → CH + O⁻", "ωB97M-V": 6.82, "PBE0-D3(BJ)": 7.01, "r²SCAN-D4": 7.03, "B2GP-PLYP-D3(BJ)": 6.87, "CCSD(T)": 6.77}, {"member": "e⁻ + HCHO → CH2 + O⁻", "ωB97M-V": 6.23, "PBE0-D3(BJ)": 6.12, "r²SCAN-D4": 5.9, "B2GP-PLYP-D3(BJ)": 6.18, "CCSD(T)": 6.22}], "agreement": {"margin": 0.05, "all methods": {"on_each_member's_sign": {"agree": 3, "disagree": 0}, "on_each_pair's_order": {"agree": 3, "disagree": 0}}, "PBE0-D3(BJ) against ωB97M-V": {"on_each_member's_sign": {"agree": 3, "disagree": 0}, "on_each_pair's_order": {"agree": 3, "disagree": 0}, "mean_difference": -0.00667, "mean_absolute_difference_as_percent_of_the_mean_size": 1.8, "mean_absolute_difference_in_changes_between_members_as_percent_of_their_mean_size": 8.7}, "r²SCAN-D4 against ωB97M-V": {"on_each_member's_sign": {"agree": 3, "disagree": 0}, "on_each_pair's_order": {"agree": 3, "disagree": 0}, "mean_difference": -0.117, "mean_absolute_difference_as_percent_of_the_mean_size": 3.4, "mean_absolute_difference_in_changes_between_members_as_percent_of_their_mean_size": 15.7}, "B2GP-PLYP-D3(BJ) against ωB97M-V": {"on_each_member's_sign": {"agree": 3, "disagree": 0}, "on_each_pair's_order": {"agree": 3, "disagree": 0}, "mean_difference": -0.0333, "mean_absolute_difference_as_percent_of_the_mean_size": 0.9, "mean_absolute_difference_in_changes_between_members_as_percent_of_their_mean_size": 4.4}, "CCSD(T) against ωB97M-V": {"on_each_member's_sign": {"agree": 3, "disagree": 0}, "on_each_pair's_order": {"agree": 3, "disagree": 0}, "mean_difference": -0.0367, "mean_absolute_difference_as_percent_of_the_mean_size": 0.5, "mean_absolute_difference_in_changes_between_members_as_percent_of_their_mean_size": 1.2}}}, {"quantity": "the threshold at 0 K of dissociative ionisation, in eV", "methods_and_checks": ["A threshold is the least energy that an electron has to bring for the parts at rest, with no barrier or resonance calculated, and a negative one means that the step gives out energy. Single points in PySCF, in a triple-zeta basis with diffuse functions (quadruple zeta for CCSD(T)), on ωB97X-D3(BJ) structures, with a shared spin–orbit shift and, unless the value is vertical, zero-point energy. A member may never have been made. Each ion has the lowest form that any start reached. Other isomers weren't searched for, and may lie lower. The check that follows covers only the members that are marked as within it. On 16 measured thresholds of dissociative ionisation (of halomethanes, three hydrides and three carbonyls), ωB97M-V is off by a mean of 0.25 eV (2.1%), which passes the limit of 3% that was set beforehand, as do its trends."], "members": [{"member": "e⁻ + CO → C⁺ + O + 2 e⁻", "ωB97M-V": 22.43, "PBE0-D3(BJ)": 22.43, "r²SCAN-D4": 22.58, "B2GP-PLYP-D3(BJ)": 22.26, "CCSD(T)": 22.2}, {"member": "e⁻ + HCO → CH⁺ + O + 2 e⁻", "ωB97M-V": 18.95, "PBE0-D3(BJ)": 19.36, "r²SCAN-D4": 19.47, "B2GP-PLYP-D3(BJ)": 19.03, "CCSD(T)": 18.76}, {"member": "e⁻ + HCHO → CH2⁺ + O + 2 e⁻", "ωB97M-V": 17.98, "PBE0-D3(BJ)": 17.96, "r²SCAN-D4": 17.99, "B2GP-PLYP-D3(BJ)": 17.81, "CCSD(T)": 17.96}], "agreement": {"margin": 0.05, "all methods": {"on_each_member's_sign": {"agree": 3, "disagree": 0}, "on_each_pair's_order": {"agree": 3, "disagree": 0}}, "PBE0-D3(BJ) against ωB97M-V": {"on_each_member's_sign": {"agree": 3, "disagree": 0}, "on_each_pair's_order": {"agree": 3, "disagree": 0}, "mean_difference": 0.13, "mean_absolute_difference_as_percent_of_the_mean_size": 0.7, "mean_absolute_difference_in_changes_between_members_as_percent_of_their_mean_size": 9.7}, "r²SCAN-D4 against ωB97M-V": {"on_each_member's_sign": {"agree": 3, "disagree": 0}, "on_each_pair's_order": {"agree": 3, "disagree": 0}, "mean_difference": 0.227, "mean_absolute_difference_as_percent_of_the_mean_size": 1.1, "mean_absolute_difference_in_changes_between_members_as_percent_of_their_mean_size": 11.5}, "B2GP-PLYP-D3(BJ) against ωB97M-V": {"on_each_member's_sign": {"agree": 3, "disagree": 0}, "on_each_pair's_order": {"agree": 3, "disagree": 0}, "mean_difference": -0.0867, "mean_absolute_difference_as_percent_of_the_mean_size": 0.7, "mean_absolute_difference_in_changes_between_members_as_percent_of_their_mean_size": 5.6}, "CCSD(T) against ωB97M-V": {"on_each_member's_sign": {"agree": 3, "disagree": 0}, "on_each_pair's_order": {"agree": 3, "disagree": 0}, "mean_difference": -0.147, "mean_absolute_difference_as_percent_of_the_mean_size": 0.7, "mean_absolute_difference_in_changes_between_members_as_percent_of_their_mean_size": 4.7}}}, {"quantity": "the threshold at 0 K of dissociative attachment, with the electron on what remains, in eV", "methods_and_checks": ["A threshold is the least energy that an electron has to bring for the parts at rest, with no barrier or resonance calculated, and a negative one means that the step gives out energy. Single points in PySCF, in a triple-zeta basis with diffuse functions (quadruple zeta for CCSD(T)), on ωB97X-D3(BJ) structures, with a shared spin–orbit shift and, unless the value is vertical, zero-point energy. A member may never have been made. Each ion has the lowest form that any start reached. Other isomers weren't searched for, and may lie lower. Thresholds of attachment aren't checked against measurements."], "members": [{"member": "e⁻ + CO → C⁻ + O", "ωB97M-V": 9.8, "PBE0-D3(BJ)": 9.51, "r²SCAN-D4": 9.43, "B2GP-PLYP-D3(BJ)": 9.76, "CCSD(T)": 9.76}, {"member": "e⁻ + HCO → CH⁻ + O", "ωB97M-V": 7.05, "PBE0-D3(BJ)": 6.99, "r²SCAN-D4": 6.99, "B2GP-PLYP-D3(BJ)": 7.06, "CCSD(T)": 6.97}, {"member": "e⁻ + HCHO → CH2⁻ + O", "ωB97M-V": 7.05, "PBE0-D3(BJ)": 6.94, "r²SCAN-D4": 6.86, "B2GP-PLYP-D3(BJ)": 7.0, "CCSD(T)": 6.98}], "agreement": {"margin": 0.05, "all methods": {"on_each_member's_sign": {"agree": 3, "disagree": 0}, "on_each_pair's_order": {"agree": 2, "disagree": 0, "too_close_to_tell": 1}}, "PBE0-D3(BJ) against ωB97M-V": {"on_each_member's_sign": {"agree": 3, "disagree": 0}, "on_each_pair's_order": {"agree": 2, "disagree": 0, "too_close_to_tell": 1}, "mean_difference": -0.153, "mean_absolute_difference_as_percent_of_the_mean_size": 1.9, "mean_absolute_difference_in_changes_between_members_as_percent_of_their_mean_size": 8.4}, "r²SCAN-D4 against ωB97M-V": {"on_each_member's_sign": {"agree": 3, "disagree": 0}, "on_each_pair's_order": {"agree": 2, "disagree": 0, "too_close_to_tell": 1}, "mean_difference": -0.207, "mean_absolute_difference_as_percent_of_the_mean_size": 2.6, "mean_absolute_difference_in_changes_between_members_as_percent_of_their_mean_size": 11.3}, "B2GP-PLYP-D3(BJ) against ωB97M-V": {"on_each_member's_sign": {"agree": 3, "disagree": 0}, "on_each_pair's_order": {"agree": 2, "disagree": 0, "too_close_to_tell": 1}, "mean_difference": -0.0267, "mean_absolute_difference_as_percent_of_the_mean_size": 0.4, "mean_absolute_difference_in_changes_between_members_as_percent_of_their_mean_size": 2.2}, "CCSD(T) against ωB97M-V": {"on_each_member's_sign": {"agree": 3, "disagree": 0}, "on_each_pair's_order": {"agree": 2, "disagree": 0, "too_close_to_tell": 1}, "mean_difference": -0.0633, "mean_absolute_difference_as_percent_of_the_mean_size": 0.8, "mean_absolute_difference_in_changes_between_members_as_percent_of_their_mean_size": 1.5}}}]}